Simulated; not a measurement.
{"formula": "Na2FeInO4", "space_group": "P2/m", "property": "Bader charges", "method": {"name": "r²SCAN+U (U = 2.5 eV on Fe), with Bader's analysis of the density", "program": "our DFT code", "known_error": "In our tests on over 100 crystals, our DFT code's and VASP's mean charges of an element differed by 0.01 e in the median, and by about 0.3 e at most, in perchlorates, where our DFT code's match a calculation with all the electrons."}, "notes": ["A Bader charge is not an oxidation state: in a salt it's usually smaller, and in an alloy it also counts how the atoms share the space.", "Our own script averages the atoms' charges, and gives any maximum of the density on a bond between two like atoms of a non-metal or metalloid to those atoms.", "The remaining notes are on the crystal's structure and ground state.", "In our tests on oxides, the gap in r²SCAN with a U missed measured ones by 0.5 eV on average, and was about as often too wide as too narrow.", "r²SCAN+U can choose the wrong magnetic order, or give one to a crystal that really has none."], "caution": "The crystal's structure or ground state is in some doubt; see the notes after the results.", "values": {"mean_charges_e": {"Na": 0.86, "Fe": 1.88, "In": 1.88, "O": -1.37}, "mean_basin_volumes_Å3": {"Na": 7.8, "Fe": 8.0, "In": 11.5, "O": 14.2}}, "structure": {"cell": {"a": 5.449, "b": 3.137, "c": 5.69, "beta": 108.66}, "sites": [["Na", "1a", 0, 0, 0], ["Na", "1e", 0.5, 0.5, 0], ["Fe", "1f", 0, 0.5, 0.5], ["In", "1g", 0.5, 0, 0.5], ["O", "2m", 0.2227, 0, 0.7061], ["O", "2n", 0.2488, 0.5, 0.2898]], "relaxed_in": "r²SCAN+U (U = 2.5 eV on Fe)", "starting_structure": "a calculated one from the Alexandria database"}, "ground_state": {"method": "r²SCAN+U", "program": "our DFT code", "energy_above_hull_meV_per_atom": 26, "magnetic_order": "antiferromagnetic"}, "notes_on_the_results": {"notes": ["The remaining notes are on the crystal's structure and ground state.", "In rougher runs, whose k-points may differ, another magnetic order lies only 3.0 meV per Fe above the one that is given, and has a gap in r²SCAN+U that is about 0.4 eV wider."]}, "run_times": {"this_property": ["Our DFT code, r²SCAN+U single point with Bader charges (16 atoms, 192 k-points, spin-polarised): 18 s on 16 vCPUs (AMD EPYC)."]}}